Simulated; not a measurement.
{"step": "CHCCH* → CHC* + CH*", "face": "Rh(111)", "about": "Part of a network of reactions for the thermal atomic layer deposition of Rh on itself. The slab was cut from the crystal at rev-vdW-DF2's lattice (a = 3.811 Å), and is 6.6 Å thick, with its lowest 50% of atoms held. In rev-vdW-DF2's tests of this slab with Cl, CO and an adatom, a finer k-mesh than the energies' moved an energy of adsorption by up to 0.01 eV (0.6%), a wider cell (where the site was the same) by 0.04 eV (2.1%), and more held layers by 0.06 eV (3.0%), where the percentages are of those energies' mean size. The clean slab has no moment in rev-vdW-DF2, but r²SCAN+rVV10 has a magnetic state that is 3 meV an atom lower, which isn't used.", "method": "Plane-wave PAW DFT in our DFT code. rev-vdW-DF2 made the structures and vibrations, from starts that learned potentials proposed, and r²SCAN+rVV10, optB88-vdW and RPBE are single points on those structures. optB88-vdW is close kin to rev-vdW-DF2, so their agreement shows little, and RPBE has no dispersion, so it binds large fragments too weakly. A star marks what is adsorbed. Each fragment is alone in its cell on a clean face, where a film that grows is crowded and rough. Energies are electronic, with no zero-point energy unless they say so. The slab is Rh64, with its lowest 32 atoms held, in a cell of 1.01 nm² by 22.5 Å, with a dipole correction. Its k-mesh is 2×2 shifted for structures and 3×3 shifted for energies, which are extrapolated from a Gaussian smearing of 0.2 eV. Each energy had a search for lower electronic states. rev-vdW-DF2's also tested for a magnet, and the other methods have spin only where it found one. Wavenumbers are with the slab held still, so by the reduced mass the stretch of a bond to one of its atoms is too low, by up to about half where that atom is much the lighter. Reactants and products are each at their lowest found, and apart, from runs that aren't among those timed here. Atoms count as bonded within 1.22 times the sum of their covalent radii plus 0.1 Å, and hollows of different stacking aren't told apart.", "search": "The learned potential PET-MAD began 18 scans and 40 guesses with the bonds half made, and refined the lowest, which it also tried at 24 other places. Another learned potential climbed from 32 copies of the lowest tops. DFT tried 4 of the lowest paths, and a lower one may exist. Moves between sites and conformers are taken to be faster than the step. One calculator jumped between all these structures, which is the likely cause of any warning on its trajectory's energy.", "known_errors": ["Against 15 barriers of small molecules on Ru, Rh, Ir and NiAl, derived from measurements (three are those of functionals that match molecular beams, one of them RPBE), the mean absolute error was 0.41 eV (46% of the mean size) in rev-vdW-DF2, 0.50 (55%) in r²SCAN+rVV10, 0.35 (39%) in optB88-vdW and 0.16 (18%) in RPBE. On average rev-vdW-DF2 put the 7 from the gas 0.56 eV (77%) too low, the 5 splittings on the surface 0.29 eV (31%) too low and the 3 recombinations 0.28 eV (22%) too high. In rev-vdW-DF2, 29 differences between them of over 0.2 eV (0.87 on average) were 58% off, and 86% had the right sign. So rev-vdW-DF2 missed our pass mark (0.2 eV and 25%, with differences under 50% off and 85% right in sign). RPBE met it. Trends between faces are barely tested. No measured case had a halogen, a precursor or a large ligand, or was on Mo or a silicide.", "A random 162 steps were searched again on PET-MAD alone, about three times as hard and from another seed. In rev-vdW-DF2 its top was over 0.1 eV lower (about 14% of a typical barrier) in 24, and that much higher in 11. Only 10 of the lower ones were converged saddles that lead to the products, and those were at most 0.5 eV lower.", "As a test of the program alone, VASP made r²SCAN+rVV10 single points on the same structures for 1099 steps of smaller fragments without spin. Its barriers differed from our DFT code's by a mean 0.004 eV (0.6% of their mean size), and by at most 0.03."], "outcome": "The top is a saddle that was converged on DFT's forces, with a negative curvature along its mode. DFT relaxations from its two sides gave the structures before and after it. Those could stop at 0.05 eV/Å, so either may be a shelf and no true minimum.", "top_above_the_reactants_eV": {"rev-vdW-DF2": 1.24, "r²SCAN+rVV10": 1.23, "optB88-vdW": 1.35, "RPBE": 1.31, "range": "0.12 eV, 9% of their mean size (0.12 eV without RPBE)"}, "reaction_energy_eV": {"rev-vdW-DF2": -0.03, "r²SCAN+rVV10": -0.15, "optB88-vdW": 0.05, "RPBE": 0.04, "range": "0.20 eV, of values near zero (0.20 eV without RPBE)", "signs": "differ"}, "rates": {"about": "By transition-state theory, at kT/h over the highest in free energy of the top and the two sides, with no tunnelling, diffusion or count of equivalent paths. Where two fragments meet, a constant is per site, and is to be multiplied by both coverages. The adsorbate's atoms vibrate harmonically on a rigid slab, with imaginary modes and those under 50 cm⁻¹ raised to that, which understates the entropy of what is loosely bound.", "°C": [200, 300, 400], "forward": {"rev-vdW-DF2_zero_point_change_to_the_top_eV": -0.08, "rev-vdW-DF2_prefactor_over_the_top_at_300_°C_per_s": "9.2e+12", "log10_rate_constant_per_s": {"rev-vdW-DF2": [0.6, 2.8, 4.4], "r²SCAN+rVV10": [0.7, 2.9, 4.5], "optB88-vdW": [-0.6, 1.9, 3.6], "RPBE": [-0.2, 2.2, 3.8], "range": [1.3, 1.0, 0.9], "range_without_RPBE": [1.3, 1.0, 0.9]}}, "backward": {"rev-vdW-DF2_zero_point_change_to_the_top_eV": -0.02, "rev-vdW-DF2_prefactor_over_the_top_at_300_°C_per_s": "7.8e+12", "log10_rate_constant_per_s": {"rev-vdW-DF2": [-0.5, 1.9, 3.5], "r²SCAN+rVV10": [-1.6, 1.0, 2.8], "optB88-vdW": [-0.8, 1.6, 3.3], "RPBE": [-0.5, 1.8, 3.5], "range": [1.1, 0.9, 0.7], "range_without_RPBE": [1.1, 0.9, 0.7]}}}, "in_rev-vdW-DF2": {"apart": {"CHCCH*": "C to 2 Rh (×3)", "CH*": "C to 3 Rh", "CHC*": "C to 3 Rh (×2)"}, "along_the_path": {"before": {"eV_against_the_top_on_the_structures_mesh": -1.19, "parting_C1–C3_Å": 1.38, "bonded": "C to 2 Rh (×3)"}, "top": {"eV_against_the_top_on_the_structures_mesh": 0.0, "parting_C1–C3_Å": 1.89, "bonded": "C to 3 Rh (×3)"}, "after": {"eV_against_the_top_on_the_structures_mesh": -0.13, "parting_C1–C3_Å": 2.3, "bonded": "C to 3 Rh (×3)"}}, "at_the_top": {"bonds_to_the_slab_Å": {"C1–Rh(s)": [1.95, 2.07, 2.08], "C3–Rh(s)": [1.99, 2.0, 2.06], "C4–Rh(s)": [2.17, 2.19, 2.22]}, "own_bonds_Å": {"C1–H2": 1.1, "C1–C3": 1.89, "C3–C4": 1.4, "C4–H5": 1.1}, "bader_charge_e": -0.68, "bader_charges_e": {"C1": -0.31, "H2": 0.1, "C3": -0.32, "C4": -0.25, "H5": 0.11}, "work_function_eV": {"clean": 5.43, "with_it": 4.96}, "d_band_centre_of_the_bonded_atoms_when_clean_eV": -1.77, "largest_move_of_a_slab_atom_Å": 0.21, "wavenumbers_cm-1": "235i 231 284 330 388 420 469 573 716 747 867 918 1191 3019 3028", "structure_Å": "C1 0.00 0.00 1.38; H2 0.09 0.13 2.47; C3 -1.63 -0.94 1.28; C4 -2.83 -0.26 1.57; H5 -3.24 -0.05 2.56; Rh(s) 1.27 0.66 0.06; Rh(s) -0.14 -1.71 0.21; Rh(s) -1.47 0.78 0.15; Rh(s) -2.95 -1.78 0.03; Rh(s) -4.17 0.64 0.10"}}, "run_times": ["a search for a fragment's poses with the learned potential PET-MAD (69 atoms): 274 s on 16 vCPUs (AMD EPYC).", "a search for a step's saddles with the learned potential PET-MAD (69 atoms): 261 s on 16 vCPUs (Intel Xeon).", "rev-vdW-DF2 search for a saddle and its ends in our DFT code, with the learned potential PET-MAD choosing the steps, 2 runs (69 atoms): 411 to 808 s each on 16 vCPUs (AMD EPYC, Intel Xeon).", "rev-vdW-DF2 relaxation of a slab in our DFT code (64 atoms): 27 s on 16 vCPUs (AMD EPYC).", "rev-vdW-DF2 single point on a slab in our DFT code, with a search for lower electronic states, 3 runs (64 to 69 atoms): 21 to 381 s each on 16 vCPUs (AMD EPYC).", "r²SCAN+rVV10 single point on a slab in our DFT code, with a search for lower electronic states, 2 runs (64 to 69 atoms): 103 to 118 s each on 16 vCPUs (AMD EPYC).", "optB88-vdW single point on a slab in our DFT code, with a search for lower electronic states, 2 runs (64 to 69 atoms): 43 to 194 s each on 16 vCPUs (AMD EPYC, Intel Xeon).", "RPBE single point on a slab in our DFT code, with a search for lower electronic states, 2 runs (64 to 69 atoms): 26 to 134 s each on 16 vCPUs (AMD EPYC, Intel Xeon).", "searches for saddles and their ends with a learned potential, and not DFT (69 atoms): 14 s on one shared H100.", "rev-vdW-DF2 force constants of an adsorbate by finite differences in our DFT code (69 atoms): 443 s on 16 vCPUs (AMD EPYC)."]}